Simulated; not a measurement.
{"formula": "TiAg", "space_group": "P4/nmm", "property": "relaxed structure and ground state", "method": {"name": "AM05", "program": "VASP 6.6.1", "in_general": "The crystal is relaxed with density functional theory in VASP, a plane-wave PAW code, using AM05, a GGA functional, with spin. DFT starts from a learned potential's guess (PET-MAD or PET-OMat) where that lies near the starting structure, and from the starting structure too where the guess goes far. A few collinear magnetic orders are tried wherever a moment survives, and the relaxation keeps the starting symmetry unless such an order lowers it. All this is at 0 K, for perfectly ordered crystals, without zero-point energy, spin–orbit coupling, a Hubbard U or long-range dispersion forces. VASP gives the energies, forces and stresses, and our own optimiser moves the atoms and the cell, with the stress corrected for the finite cutoff."}, "structure": {"origin_choice": 2, "cell": {"a": 2.874, "c": 8.046}, "sites": [["Ti", "2c", 0.25, 0.25, 0.1167], ["Ag", "2c", 0.25, 0.25, 0.627]], "relaxed_in": "AM05", "starting_structure": "a calculated one from the Materials Project", "before_relaxation": {"space_group": "P4/nmm", "origin_choice": 2, "cell": {"a": 2.904, "c": 8.133}, "sites": [["Ti", "2c", 0.25, 0.25, 0.1165], ["Ag", "2c", 0.25, 0.25, 0.6267]]}}, "values": {"volume_Å3_per_atom": 16.62, "density_g_per_cm3": 7.78, "formation_energy_eV_per_atom": -0.074, "band_gap_eV": 0.0, "magnetic_order": "none"}, "notes_on_the_results": {"notes": ["Relaxed TiAg: space group P4/nmm, 4 atoms in the primitive cell, 16.62 Å³ per atom, 7.78 g/cm³", "Neighbours: Ti has 8 Ti (4 at 2.77 and 4 at 2.87 Å) and 4 Ag at 2.90 Å [cuboctahedron]. Ag has 8 Ag (4 at 2.87 and 4 at 2.88 Å) and 4 Ti at 2.90 Å [cuboctahedron].", "Formation energy: −0.074 eV per atom, from ω-Ti (space group P6/mmm; AM05 puts this form 16 meV per atom lower than hcp Ti) and fcc Ag (space group Fm-3m).", "Magnetism: no moments. No lower state came from starting with parallel spins.", "Band gap (AM05): none, so it is a metal. The density of states at the Fermi level, averaged over about 0.1 eV, is 0.38 per eV per atom."]}, "run_times": {"this_calculation": ["VASP, AM05 single point, 3 runs (4 atoms, light settings): from 24 s (100 k-points, spin-polarised) to 42 s (384 k-points, spin-polarised) on 16 vCPUs (AMD EPYC), summing to 91 s.", "The learned potential PET-OMat, finite-difference Hessian to precondition DFT's relaxation, 2 runs (4 atoms): 8 s each on 4 vCPUs.", "VASP, AM05 relaxation, 2 runs (4 atoms, 5 steps): 71 s (294 k-points) and 3.8 min (1,600 k-points) on 16 vCPUs.", "VASP, AM05 single point with band energies (4 atoms, 726 k-points, bands at 164 k-points): 54 s on 16 vCPUs (AMD EPYC).", "Together these used 2.0 vCPU-hours."]}}